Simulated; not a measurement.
{"formula": "Ba3(BO3)As", "space_group": "P6_3/mmc", "property": "point defect", "of": {"defect": "Si on B's site"}, "method": {"name": "r²SCAN supercell at one k-point, searched from several starting structures in PBEsol, relaxed in VASP, given its energies by single points in our DFT code, corrected for its size, and set against HSE06's band edges", "program": "VASP 6.6.1 for the supercells' structures, with our DFT code for their energies, our DFT code for the band edges and the permittivity, and pydefect 0.10.1 for the correction", "known_error": "Twenty donors' levels were 0.15 eV from measured ones on average, but the seven deeper than 0.1 eV were 0.4 off and the worst 1.4, and localised holes were up to 0.8 eV too deep; formation energies were 0.5 eV off for Schottky and Frenkel pairs, nearly all in halides, and a like calculation of neutral oxygen vacancies was 0.8 eV off. All those tests but the oxygen vacancies' had VASP's energies for the supercells, and not our DFT code's. The cells weren't relaxed again in our DFT code, which would usually change the energies only slightly."}, "notes": ["Charges from +1 to −1 were calculated, in a supercell of 48 atoms whose images lie 9.6 Å apart. There, at one mean-value k-point, away from Γ, VASP relaxed eight defect structures with PBEsol, and then, with r²SCAN, the best at each charge that the defect held. A relaxation stops, often at its first step in the second functional, once it is predicted to gain under 4 meV more in the first or 8 meV in the second, and that gain is counted. One that runs out of steps may have up to 50 meV left. The size correction (after Kumagai and Oba) uses a static permittivity of 13.6 to 15.2 by axis.", "O₂ is taken as no richer than at 1000 K and 1 bar, and all else is at 0 K.", "Only the nearest neighbours are listed, so longer bonds may be left out.", "The remaining notes are on the crystal's structure and ground state.", "The gap in r²SCAN is typically 20 to 30% too narrow, by our tests."], "caution": "Some of these results are doubtful; see the notes after them.", "structure": {"cell": {"a": 5.534, "c": 13.914}, "sites": [["Ba", "2b", 0, 0, 0.25], ["Ba", "4f", "1/3", "2/3", 0.6021], ["B", "2c", "1/3", "2/3", 0.25], ["As", "2a", 0, 0, 0], ["O", "6h", 0.4782, 0.9564, 0.25]], "relaxed_in": "r²SCAN", "starting_structure": "a measured one from the Crystallography Open Database"}, "values": {"host_band_gap_eV": 2.29, "stable_charges": [1, 0, -1], "transition_levels": [{"charges": "+1/0", "above_valence_band_eV": null, "below_conduction_band_eV": null}, {"charges": "0/-1", "above_valence_band_eV": 1.15, "below_conduction_band_eV": 1.15}], "formation_energy_with_fermi_level_at_valence_band_top_eV": {"+1": 1.06, "0": 1.57, "-1": 2.72}, "formation_energy_with_fermi_level_in_mid_gap_eV": 1.57, "growth_for_these_energies": {"favours_the_defect": "most", "chemical_potentials_from_elements_at_0_K_eV": {"Si": -0.72, "B": -0.39}, "in_equilibrium_with": ["solid Ba₃As₂ (structure by analogy)", "solid Ba₅As₄ (structure by analogy)", "solid BaB₆ from the Materials Project", "solid Ba₂SiO₄ from the Materials Project"]}, "unpaired_electrons": {"+1": 0, "0": 1, "-1": 0}}, "ground_state": {"method": "r²SCAN", "program": "our DFT code", "energy_above_hull_meV_per_atom": 0, "magnetic_order": "none"}, "notes_on_the_results": {"notes": ["Aligned by the mean electrostatic potential, HSE06's valence-band top lies 0.30 eV below r²SCAN's, and its conduction-band bottom 0.20 eV above r²SCAN's, whose gap is 1.80 eV with the supercell's settings. Unless it is said below, a deep level stays put while those edges move, so its depth changes by that edge's shift.", "The formation energies and levels are from single points in our DFT code with r²SCAN, at the same k-point, on the structures that VASP relaxed: the perfect cell's and the defect's at charges of +1, 0 and −1, and also as the trapped hole distorts it. The elements' energies are our DFT code's too, as the chemical potentials are. The structures, the spins, the orbitals that decide which states count and the relaxation that follows a capture are VASP's. So are r²SCAN's own gap and band edges above.", "The level (+1/0) isn't settled, since if the localised hole comes out too deep, it comes out too near the valence band. The crossing (+1/−1) doesn't depend on that, and lies 0.83 eV above the valence-band top. At the level (0/−1) the hole is localised on and around one Si (one with 3 O neighbours), though it is at the point of spreading. Its energy is taken from the orbital that it empties, in the distorted cell with that orbital filled, since r²SCAN would spread it out, and moves with the valence-band top from r²SCAN to HSE06. In our tests holes that spread this far over their neighbours came out 0.2 to 0.3 eV too deep in a cell of the usual size.", "At a charge of +1, it has 3 O at 1.56 Å, where B had 3 O at 1.39 Å. At a charge of −1, it has 3 O at 1.67 Å, where B had 3 O at 1.39 Å, and lies 0.7 Å off the site. At a charge of 0 the defect has the localised hole. 27% of its orbital is on one Si, with 33% in all on three O nearby. The Si's 3 bonds to O, of 1.67 Å, shorten by 0.04 Å.", "The following capture's numbers are only for information, and aren't settled, since the carrier is loosely trapped, and in GaN such a one's emission came out 0.8 eV too low. At a charge of 0 the defect can capture an electron from the conduction-band bottom, which frees 1.15 eV. The atoms then move, by 2.7 amu^½ Å in mass-weighted distance, and give 0.54 eV to phonons, so the emission peaks at 0.60 eV. Of that relaxation, 0.16 eV is the correction for the cell's size, mostly for the ions' polarisation beyond it. The motion and its forces are only those within the cell. By the forces that set off that motion, the phonons' mean energy is 57 meV, and so the Huang–Rhys factor is 9.6. That makes the band 0.41 eV wide at half its height in the cold, and 0.46 eV at 300 K. The two states' parabolas cross 0.17 eV up, which is the classical barrier to capture without light. Any error in HSE06's gap passes into these energies.", "These numbers aren't settled, and are only for information. Counted from the valence-band top, the runs put the level (+1/0) at 0.51 eV."]}, "run_times": {"this_property": ["Our DFT code, r²SCAN single point, 6 runs: from 8 s (16 atoms, 32 k-points) to 45 s (48 atoms, 1 k-point, spin-polarised) on 4 vCPUs, summing to 2.1 min.", "Our DFT code, HSE06 single point with band energies (16 atoms, 32 k-points, bands at 1 k-point): 52 s on 16 vCPUs (AMD EPYC).", "Our DFT code, r²SCAN single point with band energies, 2 runs (16 atoms, 81 k-points): 14 s (bands at 4 k-points) and 15 s (bands at 13 k-points) on 4 vCPUs.", "Our DFT code, r²SCAN DFPT Γ-point phonons, permittivity and Born charges with their ground state (16 atoms, 50 k-points, further k-points of its own for the field's response): 59 s on 16 vCPUs (AMD EPYC).", "pydefect, finite-size charge corrections, 15 runs: 2 to 3 s each on 4 vCPUs (AMD EPYC), summing to 37 s.", "Its runs, timed or not, include those on the perfect crystal, and any on an element, but not those behind its hull of competing phases."]}}